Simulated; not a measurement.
{"series": "OOH* → OH* + O*, on the clean faces of conductors", "what_changes": "the face", "about": "These values are gathered from the members' own records, and the series may have further members that aren't given here. A pair of members is compared in the methods that have both. The methods disagree on it if two put it in opposite orders, each by more than any stated margin, and it's otherwise too close to tell if one is within that margin. Signs are counted likewise. A percentage is null where the mean size is within the margin. Agreement between methods doesn't show that they're right.", "quantities": [{"quantity": "the reaction's energy, in eV", "methods_and_checks": ["Plane-wave PAW DFT. rev-vdW-DF2 made the structures and vibrations, from starts that learned potentials proposed, and r²SCAN+rVV10, optB88-vdW and RPBE are single points on those structures. optB88-vdW is close kin to rev-vdW-DF2, so their agreement shows little, and RPBE has no dispersion, so it binds large fragments too weakly. A star marks what is adsorbed. Each fragment is alone in its cell on a clean face, where a film that grows is crowded and rough. Energies are electronic, with no zero-point energy unless they say so. Against 9 binding energies of H, O and small molecules on Ru, Rh and Ir, derived from measurements, the mean absolute error was 0.33 eV (29% of the mean size) in rev-vdW-DF2, 0.49 (43%) in r²SCAN+rVV10, 0.33 (29%) in optB88-vdW and 0.29 (25%) in RPBE. In rev-vdW-DF2, all of them were too strong. RPBE's error is mostly that of NH₃ and two alkanes, which it binds too weakly or not at all. In rev-vdW-DF2, 7 differences between them of over 0.2 eV (0.61 on average) were 25% off, and 100% had the right sign. So rev-vdW-DF2 missed our pass mark (0.2 eV and 25%, with differences under 50% off and 85% right in sign). Trends between faces are barely tested. No measured case had a halogen, a precursor or a large ligand, or was on Mo or a compound."], "members": [{"member": "Cu(111)", "rev-vdW-DF2": -2.58, "r²SCAN+rVV10": -2.94, "optB88-vdW": -2.58, "RPBE": -2.35}, {"member": "Ir(111)", "rev-vdW-DF2": -2.59, "r²SCAN+rVV10": -2.83, "optB88-vdW": -2.56, "RPBE": -2.28}, {"member": "Pt(111)", "rev-vdW-DF2": -1.83, "r²SCAN+rVV10": -2.1, "optB88-vdW": -1.8, "RPBE": -1.57}, {"member": "Rh(111)", "rev-vdW-DF2": -2.87, "r²SCAN+rVV10": -3.24, "optB88-vdW": -2.85, "RPBE": -2.55}, {"member": "Ru(0001)", "rev-vdW-DF2": -3.78, "r²SCAN+rVV10": -4.2, "optB88-vdW": -3.74, "RPBE": -3.4}, {"member": "W(110)", "rev-vdW-DF2": -5.48, "r²SCAN+rVV10": -5.95, "optB88-vdW": -5.46, "RPBE": -4.99}], "agreement": {"margin": 0.05, "all methods but RPBE": {"on_each_member's_sign": {"agree": 6, "disagree": 0}, "on_each_pair's_order": {"agree": 14, "disagree": 0, "too_close_to_tell": 1}}, "all methods": {"on_each_member's_sign": {"agree": 6, "disagree": 0}, "on_each_pair's_order": {"agree": 14, "disagree": 0, "too_close_to_tell": 1}}, "r²SCAN+rVV10 against rev-vdW-DF2": {"on_each_member's_sign": {"agree": 6, "disagree": 0}, "on_each_pair's_order": {"agree": 14, "disagree": 0, "too_close_to_tell": 1}, "mean_difference": -0.355, "mean_absolute_difference_as_percent_of_the_mean_size": 11.1, "mean_absolute_difference_in_changes_between_members_as_percent_of_their_mean_size": 7.3}, "optB88-vdW against rev-vdW-DF2": {"on_each_member's_sign": {"agree": 6, "disagree": 0}, "on_each_pair's_order": {"agree": 14, "disagree": 0, "too_close_to_tell": 1}, "mean_difference": 0.0233, "mean_absolute_difference_as_percent_of_the_mean_size": 0.7, "mean_absolute_difference_in_changes_between_members_as_percent_of_their_mean_size": 1.1}, "RPBE against rev-vdW-DF2": {"on_each_member's_sign": {"agree": 6, "disagree": 0}, "on_each_pair's_order": {"agree": 14, "disagree": 0, "too_close_to_tell": 1}, "mean_difference": 0.332, "mean_absolute_difference_as_percent_of_the_mean_size": 10.4, "mean_absolute_difference_in_changes_between_members_as_percent_of_their_mean_size": 7.5}}}, {"quantity": "the barrier, as the rise from the reactants to the highest of them, the top and the products, in eV", "methods_and_checks": ["Plane-wave PAW DFT. rev-vdW-DF2 made the structures and vibrations, from starts that learned potentials proposed, and r²SCAN+rVV10, optB88-vdW and RPBE are single points on those structures. optB88-vdW is close kin to rev-vdW-DF2, so their agreement shows little, and RPBE has no dispersion, so it binds large fragments too weakly. A star marks what is adsorbed. Each fragment is alone in its cell on a clean face, where a film that grows is crowded and rough. Energies are electronic, with no zero-point energy unless they say so. Against 15 barriers of small molecules on Ru, Rh, Ir and NiAl, derived from measurements (three are those of functionals that match molecular beams, one of them RPBE), the mean absolute error was 0.41 eV (46% of the mean size) in rev-vdW-DF2, 0.50 (55%) in r²SCAN+rVV10, 0.35 (39%) in optB88-vdW and 0.16 (18%) in RPBE. On average rev-vdW-DF2 put the 7 from the gas 0.56 eV (77%) too low, the 5 splittings on the surface 0.29 eV (31%) too low and the 3 recombinations 0.28 eV (22%) too high. In rev-vdW-DF2, 29 differences between them of over 0.2 eV (0.87 on average) were 58% off, and 86% had the right sign. So rev-vdW-DF2 missed our pass mark (0.2 eV and 25%, with differences under 50% off and 85% right in sign). RPBE met it. Trends between faces are barely tested. No measured case had a halogen, a precursor or a large ligand, or was on Mo or a silicide."]}]}